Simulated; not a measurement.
{"title": "A matched pair for the selective deposition of Mo: MoOCl₄, with no inhibitor, on Mo(110) and on GaN", "precursor": "MoOCl₄ [tetrachlorooxomolybdenum]", "co-reactant": "H₂ [hydrogen]", "series": ["Selective deposition: each precursor, with no inhibitor, on two surfaces. The first is bare Mo(110), and the second is GaN(0001), with OH on three in four of the top Ga atoms and H₂O on the rest", "Selective deposition: MoOCl₄ [tetrachlorooxomolybdenum], with no inhibitor, on two surfaces. The first is bare Mo(110), and the second is each member in turn"], "method": "Plane-wave PAW DFT, on periodic slabs. Learned potentials quenched any glass and proposed the poses and paths, and r²SCAN+rVV10 refined the lowest, so it gives the structures, bond lengths and charges. The other functionals' energies are single points on those structures, with hybrids only where the slab has a gap. A lower pose or path may exist, and only a few sorts of first reaction were searched.", "known_errors": "Such calculations failed our test of whether they predict a measured selectivity. A kinetic rule, which we fixed beforehand, turned their energies into a call of growth on one surface, on the other, or with no selectivity. It was right for 22 of 50 published cases (44%), where always saying “no selectivity” is right for 25. Of the 25 selective cases it got 6 and had 3 backwards, and it called 9 of the other 25 selective. Where all the functionals agreed it was right for 19 of 38. On 24 further cases it got 11, as does that same guess. This tests the slabs, the energies and that rule together, and says nothing of any one energy's accuracy. The simpler comparisons of rates that are given here weren't tested themselves, and neither they nor the methods' agreement should be read as a forecast of whether or where a film grows. Each surface is one small, ideal patch, which is taken to stay as it is. A rate is that of the most reactive site that was found, however scarce, so a face with few such sites can seem as reactive as one with many. Steps, grain boundaries, dirt, later reactions, the precursor's decomposition in the gas and the growth of nuclei are left out, so a ratio of first steps' rates isn't a film's selectivity. This method's transition states missed our check against measurements: r²SCAN+rVV10 put 18 of 19, mostly of small molecules on silicon and metals, lower against the gas than experiments do, and was off by 0.38 eV on average (76% of their mean size, or 3.7 decades in a rate at 250 °C), and rev-vdW-DF2 by 0.30 eV (59%). A second check judged r²SCAN+rVV10's mean errors by pass marks that we fixed beforehand. Its measurements are mostly of small molecules, and its desorptions mostly of weakly bound ones, near 200 K. The 55 free-energy barriers to desorption from metals were 22% off, mostly too high, which passes, but is no better than guessing one value for all (rev-vdW-DF2 was 30% off, mostly too low, and misses). Without Au and Ag r²SCAN+rVV10's error is 32%, which would miss. The 31 on bare oxides and graphite were 18% off, which passes (rev-vdW-DF2 was 29% off, and misses). The 20 prefactors of desorption were 1.5 decades off, mostly too high, which only just passes, but is no better than guessing one value for all. The 16 free-energy barriers to a first reaction on metals were 26% off, mostly too low, which misses (rev-vdW-DF2 was 26% off, mostly too low, and misses). The 14 free-energy barriers to a layer's decomposition on metals were 51% off, mostly too high, which misses, and is no better than guessing one value for all (rev-vdW-DF2 was 50% off, and misses). The worst was four times too high, in a perfect layer that left its fragments no free site, and 3 more layers gave no value. The 10 chances that a precursor reacts at a collision were 4.2 decades off, too high in 8, which misses, and is no better than guessing one value for all (rev-vdW-DF2 was 4.0 decades off, too high in 8, and misses). About half of those references are our estimates from the dose that saturates a face, whereas the calculation is for its best site. The 12 chances that H₂ or CH₄ reacts at a collision with a metal were 1.6 decades off, too high in 12, which passes (rev-vdW-DF2 was 1.0 decades off, too high in 10, and passes). The 43 full layers' densities were 27% off, which misses. On metals the outcome was right for 42 of 43 molecules that react on heating, and 18 of 27 that leave whole, which misses. Another 5 of its slowest cases hadn't ended. No rate was checked for a precursor of Mo, Ru or Hf, on a native oxide, or for any precursor on a layer. The GaN slab isn't in its lowest form. The values here count from the slab as it was prepared, unless they say otherwise.", "definitions": "Energies are electronic ones, in eV, with no zero-point term. A binding energy, a top and a reaction energy count from the surface and the molecule apart, and are negative where they lie lower. A reaction's top is its highest saddle, or what stands in for one, and its products may lie higher still. Its barrier is that top above the whole molecule's bound state, as it's given. No barrier was searched between that state and the gas or a path's start, so the desorption barrier is taken as the binding's size. A reaction's values are those of the site where its path was followed, and its product may lie lower at another. A table of the fastest reaction's rates takes each method's own fastest at each temperature. A star marks what is bound to the surface, and ·H a molecule or ligand that has taken up a hydrogen.", "rates": {"about": "Rates are by transition-state theory, from each named method's energies on r²SCAN+rVV10's structures, with a value for each temperature. The spread is the range of the methods' logarithms. rev-vdW-DF2 and optB88-vdW are close kin, so their agreement shows little. Gases are ideal, with their translation, rigid rotation, symmetry number and spin. Calculated vibrations are r²SCAN+rVV10's harmonic ones, of the whole molecule and of the surface's light atoms that it engages. A small imaginary one counts as real, and any under 50 cm⁻¹ is raised to that. Estimated vibrations come from a rule of ours, which turns a gas's rigid motions into soft vibrations and is fitted to calculated ones, so their prefactors are only typical ones. On 919 calculated states, most of them outside that fit, it misses the free energy's thermal part by 12% on average (about 13-fold in a rate at 280 °C), and by far more with bulky ligands, so it's shifted to match a like calculated state where there is one. Every site is taken to cover 0.2 nm², to match the calculated one, to ignore its neighbours and to trap each molecule that strikes it while it's empty. Desorption follows from that by detailed balance. “At once” marks a constant over kT/h, about 10¹³ s⁻¹, where this theory fails and no spread is given. A reaction's rate is how fast an unreacted site is converted for good, if that were its only reaction. A product can fall back until its by-product leaves, or until a further step uses it up, which is assumed to take a second. Only the time that a site spends unreacted is counted, so a rate can exceed that step's. An H atom that splits off an arriving molecule on a metal is assumed not to return. The rate includes the wait for a molecule, so it can't exceed the collisions, and methods that all reach that limit may still differ on the barrier. Tunnelling, other conformers and a weakly bound molecule's free gliding are left out, so the spread isn't the whole error. These are single steps on an ideal face, and not rates of growth.", "celsius": [250, 400, 550], "pressures_Pa": {"precursor": 10, "co-reactant": 100}}, "surfaces": {"Mo(110)": {"is": "bare Mo(110)", "work_function_eV": {"r²SCAN+rVV10": 4.74}}, "GaN": {"is": "GaN(0001), with OH on three in four of the top Ga atoms and H₂O on the rest", "note": "The slab is undoped, so the field of the crystal's spontaneous polarisation isn't screened by carriers.", "slab's_band_edges_from_the_vacuum_eV": {"r²SCAN+rVV10": {"highest_filled": -6.6, "lowest_empty": -3.56}, "HSE06-D3(BJ)": {"highest_filled": -7.2, "lowest_empty": -3.44}}}}, "precursor_on_the_clean_surfaces": {"Mo(110)": {"cell": "1.12 nm², 64 atoms before the gas, 3×3 k-points and 540 eV", "doubts": ["Some of these results are doubtful; see the notes after them."], "whole_molecule": "No adsorbed state in which it stays whole is given.", "fastest_reaction_by_r²SCAN+rVV10_at_400_C": {"equation": "MoOCl₄ → MoOCl₃* + Cl*", "doubts": ["Some of these results are doubtful; see the notes after them."], "sort": "scission of its Mo–Cl bond", "bader_charge_of_the_gas's_atoms_at_its_end_e": -2.13, "reaction_energy_eV": {"r²SCAN+rVV10": -7.1, "rev-vdW-DF2": -6.48, "optB88-vdW": -6.42, "spread": "0.68 eV (10%)"}, "vibrations": "calculated", "notes_on_the_results": {"doubts": ["No barrier was found on the path to its product, so its rate is an upper limit."]}}, "other_reactions": [{"equation": "MoOCl₄ → MoCl₄* + O*", "doubts": ["Some of these results are doubtful; see the notes after them."], "r²SCAN+rVV10": {"reaction_energy_eV": -8.04}, "notes_on_the_results": {"doubts": ["Its saddle is DFT's version of a proposed path's top, and wasn't joined to the reactants and the product, so a higher one may lie on the way.", "Its reaction energy is that of a lower form of the product, to which no way was calculated."]}}], "notes_on_the_results": {"doubts": ["No bound state of the whole molecule was found.", "The search for poses also met a reacted state (MoOCl₄ → MoOCl* + Cl* + Cl* + Cl*) at about -8.4 eV in r²SCAN+rVV10, below the bound molecule and every product on the surface that is given. No path to it is given, so the molecule may be held more firmly than these values and rates suggest."]}}, "GaN": {"cell": "1.05 nm², 132 atoms before the gas, 2×2 k-points and 540 eV", "doubts": ["Some of these results are doubtful; see the notes after them."], "whole_molecule": {"held_by": "1 bond between its Mo and the face's O, 5 hydrogen bonds between its Cl and the face's H and 1 hydrogen bond between its O and the face's H", "shortest_distances_Å": {"its Mo to the face's O": 1.85, "its Cl to the face's H": 1.94, "its O to the face's H": 1.73}, "its_most_stretched_bond": "Mo–Cl, by 10%", "binding_energy_eV": {"r²SCAN+rVV10": -1.46, "rev-vdW-DF2": -1.22, "optB88-vdW": -1.39, "HSE06-D3(BJ)": -1.66, "ωB97M-V": -1.31, "spread": "0.44 eV (30%)"}, "vibrations": "calculated"}, "fastest_reaction_by_r²SCAN+rVV10_at_400_C": {"equation": "O–H* + MoOCl₄ → O–MoOCl₃* + HCl", "sort": "exchange of its Cl with the face's O–H", "lengths_at_its_top_Å": {"O–H, parting": 1.34, "H–Cl, forming": 1.45, "Mo–O, forming": 1.78}, "barrier_eV": {"rev-vdW-DF2": 0.58, "optB88-vdW": 0.55, "HSE06-D3(BJ)": 0.58, "ωB97M-V": 0.48}, "reaction_energy_with_the_by_product_in_the_gas_eV": {"r²SCAN+rVV10": -0.37, "rev-vdW-DF2": -0.21, "optB88-vdW": -0.37, "HSE06-D3(BJ)": -0.6, "ωB97M-V": -0.54, "spread": "0.39 eV (105%)"}, "the_same_with_the_product_settled_to_a_lower_form_which_the_rates_do_not_use_eV": {"r²SCAN+rVV10": -0.48, "rev-vdW-DF2": -0.33, "optB88-vdW": -0.5, "HSE06-D3(BJ)": -0.71, "ωB97M-V": -0.64, "spread": "0.38 eV (79%)"}, "desorption_barrier_of_the_by_product_eV": {"r²SCAN+rVV10": 0.36, "rev-vdW-DF2": 0.32, "HSE06-D3(BJ)": 0.37, "ωB97M-V": 0.36}, "vibrations": "calculated and estimated", "log10_prefactor_per_second_at_400_C": 14.5}, "other_reactions": [{"equation": "MoOCl₄ → MoOCl₃(O)* + Cl*, with what it took from the face in brackets", "r²SCAN+rVV10": {"reaction_energy_eV": -1.8}, "notes_on_the_results": {"doubts": ["No path was found."]}}, {"equation": "O–H* + MoOCl₄ → O–MoCl₄(OH)*", "doubts": ["Some of these results are doubtful; see the notes after them."], "r²SCAN+rVV10": {"reaction_energy_eV": -0.14}, "notes_on_the_results": {"doubts": ["At 400 °C its product mostly falls back.", "Its saddle is very loose, or another motion's."]}}], "notes_on_the_results": {"doubts": ["3 of the face's protons moved to, or well towards, another atom under the bound molecule. The binding includes that, and no barrier to it was searched for."]}}}, "co_reactant_on_the_clean_surface": {"Mo(110)": {"cell": "1.12 nm², 64 atoms before the gas, 3×3 k-points and 510 eV", "whole_molecule": {"held_by": "2 bonds between its H and the face's Mo", "shortest_distances_Å": {"its H to the face's Mo": 1.88}, "its_most_stretched_bond": "H–H, by 17%", "bader_charge_of_the_bound_molecule_e": -0.17, "binding_energy_eV": {"r²SCAN+rVV10": -0.5, "rev-vdW-DF2": -0.4, "optB88-vdW": -0.35, "spread": "0.15 eV (30%)"}, "vibrations": "calculated", "desorption": {"log10_prefactor_per_second_at_400_C": 14.4, "log10_rate_constant_per_second": {"r²SCAN+rVV10": [10.2, 11.2, 11.7], "rev-vdW-DF2": [11.1, 11.9, 12.3], "optB88-vdW": [11.6, 12.3, 12.6], "spread": [1.4, 1.1, 0.9]}}}, "fastest_reaction_by_r²SCAN+rVV10_at_400_C": {"equation": "H₂ → H* + H*", "doubts": ["Some of these results are doubtful; see the notes after them."], "sort": "scission of its H–H bond", "lengths_at_its_top_Å": {"H–H, parting": 1.06}, "bader_charge_of_the_gas's_atoms_at_its_end_e": -0.98, "barrier_eV": {"r²SCAN+rVV10": 0.05, "rev-vdW-DF2": 0.07, "optB88-vdW": 0.08, "spread": "0.03 eV"}, "top_eV": {"r²SCAN+rVV10": -0.45, "rev-vdW-DF2": -0.34, "optB88-vdW": -0.27, "spread": "0.18 eV (40%)"}, "reaction_energy_eV": {"r²SCAN+rVV10": -1.62, "rev-vdW-DF2": -1.41, "optB88-vdW": -1.33, "spread": "0.29 eV (18%)"}, "vibrations": "calculated", "log10_prefactor_per_second_at_400_C": 13.0, "notes_on_the_results": {"doubts": ["By r²SCAN+rVV10 at 400 °C its H could return within a second, so its rate holds only if that H is carried off."]}}, "log10_rate_of_the_fastest_reaction_per_site_per_second": {"r²SCAN+rVV10": [6.2, 6.2, 6.1], "rev-vdW-DF2": [6.2, 6.1, 6.0], "optB88-vdW": [6.2, 6.0, 5.9], "spread": [0.0, 0.2, 0.2]}}}, "comparison": {"about": "These are calculated steps on ideal slabs, and no forecast of whether or where a film grows, even where the methods agree. A rule that we built on such steps called 22 of 50 published cases of selective deposition rightly (44%), where always saying “no selectivity” gets 25. What follows comes from the same states as the rates above. The precursor's uptake is how often an empty site gains it for at least a second. Where the bound molecule stays that long, every collision is assumed to count, less any that a calculated saddle before that state turns back. Otherwise it's the collisions times the chance of its likeliest reaction that leaves its central atom there. It has a range where a product can fall back or carry that atom off, or where the whole molecule, if it ignored its neighbours, would fill most sites but leaves within a second, as the further step that uses that state up takes a second or no time. Where r²SCAN+rVV10 has a by-product leave within that second, its calculated exit is the further step, and gives no range.", "log10_of_the_precursor's_uptake_on_Mo(110)_over_that_on_GaN": {"r²SCAN+rVV10": [0.0], "rev-vdW-DF2": [0.3, 0.8, 1.3], "optB88-vdW": [0.0, 0.3]}, "at_400_C": "By r²SCAN+rVV10, on Mo(110) the precursor is taken up by reacting (MoOCl₄ → MoOCl₃* + Cl*), at about 10^4 s⁻¹. On Mo(110) DFT didn't search for a barrier on the way to that path's start, so the rate may be too high. On GaN the precursor is taken up by reacting (O–H* + MoOCl₄ → O–MoOCl₃* + HCl), at about 10^4 s⁻¹. On GaN part of that reaction's way has no calculated top, so the rate may be too high. Its calculated uptake is within tenfold on the two by all 3 methods. It's over 1 s⁻¹ on both by all 3 methods."}, "run_times": {"about": "Measured hours of all the calculations that this pair draws on, most of which other records share. A card is a GPU.", "programs": ["dft", "dft", "PET-MAD-S 1.6.0", "dft-python", "simple-dftd3 1.7"], "r²SCAN+rVV10": {"core_hours": 464.81, "card_hours": 0.03}, "rev-vdW-DF2": {"core_hours": 29.51}, "optB88-vdW": {"core_hours": 25.42}, "HSE06-D3(BJ)": {"core_hours": 119.67}, "ωB97M-V": {"core_hours": 339.62}, "searches, and other runs": {"core_hours": 197.82, "card_hours": 0.11}}}